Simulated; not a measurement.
{"formula": "TlScSiS4", "space_group": "P2_1/m", "property": "relaxed structure and formation energy", "method": {"name": "r²SCAN", "program": "our DFT code", "known_error": "On compounds other than oxides and halides in our tests, it missed measured formation enthalpies by 0.06 eV per atom and volumes by 1.6% on average. Its competing phases and elements may have used any of our builds. Put on one zero, their energies agreed within 0.13 meV per atom in nine of ten, but about one magnetic run in fifty ended in another state."}, "notes": ["A learned potential took the relaxation's first steps, and DFT finished it. No distortion of lower symmetry was looked for, except any that an order of spins or orbitals brings, so the crystal may be unstable against one.", "The values with spin–orbit coupling rest on a further run, with no atom moved. All the others leave it out. In our tests on six compounds, our DFT code and VASP differed by 0.01 eV per atom on average in the coupling's effect on the formation energy.", "The hull is built from a list of measured and predicted phases of these elements, in the same method. Most of those were relaxed by a learned potential and then loosely by DFT, which in a few left the potential's cell as it was.", "In our tests the cohesive energies of 22 transition metals missed by 0.4 eV per atom on average, and a compound carries its elements' errors in proportion.", "Without spin–orbit coupling, which lowers free atoms of Tl, Pb, Bi and Po, the cohesive energy is too high.", "A label such as S1 counts that element's sites, in the structure's order.", "Our list of phases has no other structure of this formula, so none was compared.", "The gap in r²SCAN is typically 20 to 30% too narrow, by our tests."], "values": {"formation_energy_eV_per_atom": -1.229, "energy_above_hull_meV_per_atom": 34, "cohesive_energy_eV_per_atom": 4.46, "band_gap_eV": 2.25, "gap_is_direct": false, "least_direct_gap_eV": 2.29, "density_g_per_cm3": 4.08, "volume_Å3_per_atom": 23.56, "magnetic_order": "none", "formation_energy_with_spin_orbit_eV_per_atom": -1.204, "band_gap_with_spin_orbit_eV": 2.22, "least_direct_gap_with_spin_orbit_eV": 2.25, "dimensions_of_bonding": 3, "is_polar": false, "nearest_neighbours_Å": {"Si–S": 2.1, "Sc–S": 2.56, "Tl–S": 3.07}, "neighbours": {"Tl": "8 S at 3.07 to 3.51 Å [1 more S at 4.03 Å]", "Sc": "8 S (6 at 2.56 to 2.70 and 2 at 3.55 Å) and 2 Si at 3.20 and 3.23 Å [1 more S at 3.96 Å]", "Si": "4 S (2 at 2.10 and 2 at 2.13 Å) [SiS₄ tetrahedron, angles 100 to 114°]", "S1": "1 Si at 2.10 Å, 3 Sc (1 at 2.56 and 2 at 3.55 Å) and 1 Tl at 3.07 Å", "S2": "1 Si at 2.10 Å, 1 Sc at 2.63 Å (Si–S–Sc 84°) and 3 Tl (1 at 3.30 and 2 at 3.51 Å)", "S3": "1 Si at 2.13 Å, 2 Sc at 2.68 and 2.70 Å and 2 Tl at 3.37 and 3.45 Å"}, "shortest_distances_of_other_pairs_Å": {"Tl–Si": 3.77}, "lowest_mixture_of_other_formulas": [{"formula": "Tl2Si2S5", "space_group": "C2/c", "share_of_atoms": 0.643, "formation_energy_eV_per_atom": -0.744, "structure_is_from": "OQMD"}, {"formula": "Sc2S3", "space_group": "Fddd", "share_of_atoms": 0.357, "formation_energy_eV_per_atom": -2.197, "structure_is_from": "the Materials Project"}], "energy_above_that_mixture_meV_per_atom": 34}, "structure": {"cell": {"a": 6.153, "b": 6.546, "c": 8.621, "beta": 108.23}, "sites": [["Tl", "2e", 0.2471, 0.25, 0.0625], ["Sc", "2e", 0.2221, 0.25, 0.5493], ["Si", "2e", 0.7688, 0.25, 0.6624], ["S", "2e", 0.546, 0.25, 0.4218], ["S", "2e", 0.5701, 0.25, 0.8204], ["S", "4f", 0.0029, 0.0008, 0.697]], "relaxed_in": "r²SCAN", "before_relaxation": {"source": "a calculated one from the Alexandria database", "space_group": "P2_1/m", "cell": {"a": 6.186, "b": 6.567, "c": 8.689, "beta": 107.69}, "sites": [["Tl", "2e", 0.25, 0.25, 0.0642], ["Sc", "2e", 0.2212, 0.25, 0.5484], ["Si", "2e", 0.7657, 0.25, 0.6604], ["S", "2e", 0.5457, 0.25, 0.4213], ["S", "2e", 0.564, 0.25, 0.8171], ["S", "4f", 0.0002, 0.0007, 0.6955]]}}, "notes_on_the_results": {"notes": ["Through its 8 S, Tl shares faces with 2 Sc, edges with 4 Tl, 2 Sc and 3 Si, and corners with 2 Tl, 4 Sc and 2 Si. Through its 8 S, Sc shares faces with 2 Tl, edges with 2 Tl, 4 Sc and 4 Si, and corners with 4 Tl and 2 Sc. Through its 4 S, Si shares edges with 3 Tl and 4 Sc, and corners with 2 Tl.", "The formation energy is relative to hcp Tl, hcp Sc (ferromagnetic in r²SCAN, unlike the real metal; the moments lower that metal by about 40 meV per Sc atom), diamond Si and orthorhombic S₈.", "No moments survive from a start with parallel spins.", "The band gap is indirect, from a point near k = (0.17, 0, −0.07) to the zone-boundary point k = (0.5, 0, −0.5). The least direct gap lies at a point near k = (0.14, 0, −0.31). Here k is in the reciprocal axes of the conventional cell."]}, "run_times": {"relaxation_and_ground_state": ["The learned potential PET-MAD, first guess at the structure, which DFT may not use (14 atoms): 13 s on 4 vCPUs (AMD EPYC).", "Our DFT code, r²SCAN single point, 2 runs (14 atoms): 12 s (24 k-points) and 27 s (30 k-points, spin-polarised) on 4 vCPUs (Intel Xeon).", "Our DFT code, r²SCAN relaxation, 2 runs (14 atoms): 10 s (30 k-points, 7 steps) and 15 s (120 k-points, 2 steps) on 16 vCPUs (Intel Xeon).", "Our DFT code, r²SCAN single point with band energies (14 atoms, 30 k-points, bands at 77 k-points): 9 s on 16 vCPUs (Intel Xeon).", "Our DFT code, r²SCAN single point with band energies (14 atoms, 30 k-points, bands at 33 k-points): 32 s on 4 vCPUs (Intel Xeon).", "Our DFT code, r²SCAN+SOC single point with band energies (14 atoms, 24 k-points, bands at 13 k-points): 17 s on 16 vCPUs (Intel Xeon).", "Together these used 19 vCPU-minutes."]}}